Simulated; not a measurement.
{"formula": "MgGaON", "space_group": "Pca2_1", "property": "electronic permittivity and Born charges", "method": {"name": "HSE06 perturbation theory, with the ions held, on the structure from r²SCAN", "program": "dft", "known_error": "In our tests of HSE06 on 19 crystals without moments, the electronic permittivity was typically 2% from the measured one, and at worst 35% too low."}, "notes": ["Those differ slightly, which adds to the error of any difference between the runs, and can by itself fail a check.", "The indices and the reflectance, at normal incidence, hold well below the gap and above the vibrations, and the polarisability is by Clausius and Mossotti's relation. A single permittivity is a mean over directions, and the single index and the reflectance follow from the mean electronic permittivity. The principal indices are listed lowest first, and the birefringence is their spread.", "Tensors have x along a and y in the plane of a and b, and a Born tensor is that of the atom at its site's listed position, with a row for each direction of the field.", "The structure's stability wasn't tested in HSE06.", "The remaining notes are on the crystal's structure and ground state.", "The gap in r²SCAN is typically 20 to 30% too narrow, by our tests."], "caution": "Some of these results are doubtful; see the notes after them.", "values": {"electronic_permittivity": 3.85, "refractive_index": 1.96, "principal_refractive_indices": [1.906, 1.974, 2.006], "birefringence": 0.1, "reflectance_below_the_gap": 0.106, "electronic_polarisability_Å3_per_formula_unit": 5.45, "electronic_permittivity_tensor": [[3.9, 0, 0], [0, 3.63, 0], [0, 0, 4.02]], "born_charges_e": [{"site": "Mg", "mean": 1.97, "tensor": [[1.86, -0.09, 0.06], [0.1, 2.17, -0.05], [-0.03, 0.07, 1.89]]}, {"site": "Ga", "mean": 2.54, "tensor": [[2.66, 0.22, -0.08], [-0.11, 2.17, 0.05], [0.05, -0.16, 2.79]]}, {"site": "O", "mean": -2.13, "tensor": [[-1.97, 0.25, -0.1], [0.24, -2.5, 0.15], [-0.07, 0.1, -1.92]]}, {"site": "N", "mean": -2.38, "tensor": [[-2.54, -0.26, 0.06], [-0.15, -1.85, -0.13], [0.07, -0.06, -2.75]]}]}, "structure": {"cell": {"a": 5.605, "b": 6.443, "c": 5.193}, "sites": [["Mg", "4a", 0.0857, 0.1283, 0], ["Ga", "4a", 0.0879, 0.6137, 0.007], ["O", "4a", 0.0744, 0.131, 0.6138], ["N", "4a", 0.0921, 0.6186, 0.6375]], "relaxed_in": "r²SCAN", "starting_structure": "a calculated one from the Open Quantum Materials Database"}, "ground_state": {"method": "r²SCAN", "program": "dft", "energy_above_hull_meV_per_atom": 131, "magnetic_order": "none"}, "notes_on_the_results": {"notes": ["The field's k-mesh was a little too coarse. So HSE06's response is corrected by two thirds of the change that r²SCAN shows from that mesh to a converged one, since HSE06's electronic permittivity changed by about that share in our tests. Uncorrected, the mean electronic permittivity is 3.82."]}, "run_times": {"this_property": ["HSE06 single point (16 atoms, 24 k-points): 19 s on 16 vCPUs (AMD EPYC).", "HSE06 DFPT permittivity and Born charges with their ground state (16 atoms, 24 k-points): 7.6 min on 16 vCPUs (AMD EPYC).", "r²SCAN DFPT permittivity and Born charges with their ground state (16 atoms, 24 k-points): 1.8 min on 4 vCPUs (AMD EPYC).", "r²SCAN DFPT permittivity and Born charges with their ground state (16 atoms, 96 k-points, further k-points of its own for the field's response): 32 s on 16 vCPUs (AMD EPYC).", "Together these used 2.4 vCPU-hours."]}}